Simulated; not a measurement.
{"formula": "RbCdCl3", "space_group": "Pnma", "property": "point defect", "of": {"defect": "Y on Cd's site"}, "method": {"name": "r²SCAN+rVV10 supercell at one k-point, searched from several starting structures in PBEsol, corrected for its size, and set against HSE06's band edges", "program": "VASP 6.6.1, with our DFT code for the band edges and the permittivity, and pydefect 0.10.1 for the correction"}, "notes": ["Charges from +1 to −1 were calculated, in a supercell of 60 atoms whose images lie 9.7 Å apart. There, at one mean-value k-point, away from Γ, VASP relaxed twelve defect structures with PBEsol, and then, with r²SCAN+rVV10, the best at each charge that the defect held. A relaxation stops, often at its first step in the second functional, once it is predicted to gain under 4 meV more in the first or 8 meV in the second, and that gain is counted. One that runs out of steps may have up to 50 meV left. The size correction (after Kumagai and Oba) uses a static permittivity of 5.5 to 7.6 by axis.", "Only the nearest neighbours are listed, so longer bonds may be left out. Where Y has a partly filled d shell, its levels are less sure, since r²SCAN misplaces such a shell. HSE06 often makes so wide a gap too narrow, by a few tenths of an eV or, in the widest, by over 2 eV, so levels may lie further from one edge or both than is given, and one just inside the true gap may be missed. The edges' error also passes into the formation energies of charged states, and of those with a shallow or localised carrier.", "The remaining notes are on the crystal's structure and ground state.", "The gap of a halide in r²SCAN+rVV10 is typically 25 to 35% too narrow, by our tests."], "caution": "Some of these results are doubtful; see the notes after them.", "values": {"host_band_gap_eV": 5.12, "stable_charges": [1, 0, -1], "transition_levels": [{"charges": "+1/0", "above_valence_band_eV": 4.0, "below_conduction_band_eV": 1.12, "kind": "electron localised at the defect"}, {"charges": "0/-1", "above_valence_band_eV": null, "below_conduction_band_eV": null}], "formation_energy_with_fermi_level_at_valence_band_top_eV": {"+1": -2.99, "0": 1.01, "-1": 5.68}, "formation_energy_with_fermi_level_in_mid_gap_eV": -0.43, "growth_for_these_energies": {"favours_the_defect": "most", "chemical_potentials_from_elements_at_0_K_eV": {"Y": -4.47, "Cd": 0.0}, "in_equilibrium_with": ["elemental Cd", "solid Rb₂YCl₅ from Alexandria", "solid RbY₂Cl₇ from the Materials Project"]}, "unpaired_electrons": {"+1": 0, "0": 1, "-1": 0}, "capture_of_a_carrier": {"charge_before": 0, "captures": "hole", "zero_phonon_line_eV": 4.0, "relaxation_energy_eV": 1.31, "mean_phonon_energy_meV": 21, "huang_rhys_factor": 61.0, "classical_barrier_to_nonradiative_capture_eV": 1.38, "emission_peak_if_radiative_eV": 2.69, "emission_width_at_300_K_eV": 0.63}}, "structure": {"cell": {"a": 8.882, "b": 4.017, "c": 14.893}, "sites": [["Rb", "4c", 0.0745, 0.25, 0.1736], ["Cd", "4c", 0.334, 0.25, 0.9434], ["Cl", "4c", 0.2125, 0.25, 0.7909], ["Cl", "4c", 0.331, 0.25, 0.5043], ["Cl", "4c", 0.4737, 0.25, 0.1012]], "relaxed_in": "r²SCAN+rVV10", "starting_structure": "a measured one from the Crystallography Open Database"}, "ground_state": {"method": "r²SCAN+rVV10", "program": "our DFT code", "energy_above_hull_meV_per_atom": 0, "magnetic_order": "none"}, "notes_on_the_results": {"notes": ["Aligned by the mean electrostatic potential, HSE06's valence-band top lies 0.54 eV below r²SCAN+rVV10's, and its conduction-band bottom 0.26 eV above r²SCAN+rVV10's, whose gap is 4.31 eV with the supercell's settings. Unless it is said below, a deep level stays put while those edges move, so its depth changes by that edge's shift.", "At the level (+1/0) the electron is localised on a single Cd (one with 6 Cl neighbours). Its energy is taken from the orbital that it fills, in the distorted cell with that orbital empty, since r²SCAN would spread it out, and moves with the conduction-band bottom from r²SCAN to HSE06. The level (0/−1) isn't settled, since if the localised electron comes out too deep, it comes out too near the conduction band. The crossing (+1/−1) doesn't depend on that, and lies 4.33 eV above the valence-band top.", "At a charge of +1, it has 6 Cl at 2.56 to 2.68 Å, where Cd had 6 Cl at 2.52 to 2.72 Å. At a charge of −1, it has 6 Cl at 2.54 to 2.76 Å, where Cd had 6 Cl at 2.52 to 2.72 Å, and 2 Cl atoms have moved 1.0 to 1.1 Å off their sites. At a charge of 0 the defect has the localised electron. 53% of its orbital is on one Cd, with 32% in all on four Cl nearby. The Cd's 6 bonds to Cl, of 2.48 to 2.81 Å, lengthen by between 0.16 and 0.43 Å. The Cd moves 0.21 Å relative to those neighbours.", "At a charge of 0 the defect can capture a hole from the valence-band top, which frees 4.00 eV. The atoms then move, by 5.5 amu^½ Å in mass-weighted distance, and give 1.31 eV to phonons, so the emission peaks at 2.69 eV. Of that relaxation, 0.30 eV is the correction for the cell's size, mostly for the ions' polarisation beyond it. The motion and its forces are only those within the cell. By the forces that set off that motion, the phonons' mean energy is 21 meV, and so the Huang–Rhys factor is 61. That makes the band 0.40 eV wide at half its height in the cold, and 0.63 eV at 300 K. The two states' parabolas cross 1.4 eV up, which is the classical barrier to capture without light. Any error in HSE06's gap passes into these energies. Stiff modes rule the phonons' mean energy, so the Huang–Rhys factor is a lower bound. The hole is taken from its band's edge, though by this method it first traps itself in this crystal, by 0.77 eV, which would lower the zero-phonon line by as much. In our tests in GaN, this method's emission peaks were 0.15 to 0.9 eV too low.", "At a charge of −1 the extra electrons spread widely from each of the search's usual starting structures that settled in PBEsol, whose conduction band lies too low. So four distorted starting structures were relaxed again at a k-point where that band lies 0.57 eV higher. The lowest structure that kept those electrons localised was relaxed in r²SCAN+rVV10 at the usual k-point, and kept them there too.", "By this method an electron also traps itself in the perfect crystal, by 0.42 eV, so no more than the rest of its depth binds it to the defect.", "These numbers aren't settled, and are only for information. Counted from the valence-band top, the runs put the level (0/−1) at 4.67 eV.", "Cl₂ is taken as no richer than at 1000 K and 1 bar, and all else is at 0 K. With the Fermi level less than 2.99 eV above the valence-band top its energy is below zero, so it would form until it had pushed the Fermi level back.", "The remaining notes are on the crystal's structure and ground state.", "Learned potentials relaxed some other structures of this formula and put them higher, and DFT didn't calculate them, so one may still be lower."], "on_the_method": {"known_error": "Twenty donors' levels were 0.15 eV from measured ones on average, but the seven deeper than 0.1 eV were 0.4 off and the worst 1.4; formation energies were 0.5 eV off for Schottky and Frenkel pairs, nearly all in halides, and a like calculation of neutral oxygen vacancies was 0.8 eV off."}}, "run_times": {"this_property": ["Our DFT code, r²SCAN single point, 2 runs (20 atoms): 18 s (20 k-points) and 30 s (84 k-points) on 4 vCPUs (AMD EPYC).", "Our DFT code, r²SCAN single point with band energies, 2 runs (20 atoms, 20 k-points): 10 s (bands at 22 k-points) and 18 s (bands at 61 k-points) on 16 vCPUs (AMD EPYC).", "Our DFT code, HSE06 single point with band energies (20 atoms, 18 k-points, bands at 2 k-points): 2.5 min on 16 vCPUs (AMD EPYC).", "Our DFT code, r²SCAN single point with band energies (20 atoms, 32 k-points, bands at 4 k-points): 23 s on 4 vCPUs (AMD EPYC).", "Our DFT code, r²SCAN DFPT Γ-point phonons, permittivity and Born charges with their ground state (20 atoms, 20 k-points, further k-points of its own for the field's response): 61 s on 16 vCPUs (AMD EPYC).", "pydefect, finite-size charge corrections, 17 runs: 2 to 4 s each on 4 vCPUs, summing to 47 s.", "Its runs, timed or not, include those on the perfect crystal, and any on an element, but not those behind its hull of competing phases."]}}